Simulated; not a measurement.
{"material": "VPt₃ on 6H-SiC(000-1)", "family": "contacts to silicon carbide", "design": {"semiconductor": "6H-SiC", "face": "(000-1)", "contact": "VPt3"}, "name": "VPt₃ on 6H-SiC(000-1)", "semiconductor": "6H-SiC", "semiconductor_face": "(000-1)", "contact": "VPt3", "contact_structure": "relaxed from COD 2311011", "contact_space_group": "I4/mmm", "spin": "none, so any magnetic order is left out", "terminating_element": null, "segregated_element": null, "method": "Periodic cells of alternating semiconductor and contact, each with two interfaces and its own orientation of the contact, which takes the strain. The learned potential PET-MAD chose each cell's endings and arrangement. Our DFT code then relaxed all but the semiconductor's middle in r²SCAN (PAW, 480 eV). A barrier joins r²SCAN's Fermi level to the bulk's HSE06 band edges through the electrostatic potential in that middle, with spin–orbit coupling in the valence edge. It is the named face's, and the interface energy is the mean of that face's and the opposite one's. The interface energy is against the bulk semiconductor and the strained contact, whose strain energy is the learned potential's, at the chemical potentials given, which are in the middle of any range that is left free, and against the pure element for any added atoms. That with no reservoir has each cell at the potentials that favour it least, of those that the two crystals allow. A relaxation has settled once its forces are under 0.12 eV/Å and the next step promises under 0.03 eV, or once they are under 0.35 eV/Å and two steps have gained under 0.03 eV.", "check_against_measurements": {"summary": "This method failed its comparison with measurements on such contacts. Against 8 published barriers of cleanly laid or reacted contacts on bare 6H-SiC, it was 0.39 eV off (root mean square), and 0.18 eV too high on average. Seven more, on oxygen-covered 3C-SiC, were 0.71 eV too low. Over all 15, the difference between two contacts was 0.51 eV off, which is worse than the 0.41 eV of predicting none, and had the right sign in only 12 of 23 pairs that differ by 0.2 eV or more. Most compounds, and interface energies, are unchecked. The calculated gaps are 0.11 to 0.14 eV under the measured ones in Hara's thesis (Kyoto University). So these values are this method's, and aren't known to be a real contact's.", "properties": {}}, "notes": ["on this polar face the barrier is rough, as the potential's slope in the semiconductor's middle is followed in a straight line to the face", "every interface is clean and at 0 K; the search lets the outer 3 to 4 Å of each crystal mix, which for a reactive metal can take up most or all of the contact, as that may be only 11 Å thick", "the search is short and can miss the lowest arrangement, and the barriers have no image lowering or band bending", "the k-mesh is shifted to leave out the zone's centre, so states at a band's very edge aren't sampled; a negative barrier means that the Fermi level lies in the band, and its size is rough", "VASP supplied the band edges' small steps from the k-mesh to the true extrema, and the spin–orbit shift", "the search could add or remove outer atoms, so the element that meets the contact needn't be the one that usually ends this face"], "electron_barrier_eV": 0.91, "hole_barrier_eV": 2.0, "hse06_band_gap_eV": 2.91, "interface_energy_J_per_m2": 0.74, "interface_energy_with_no_reservoir_J_per_m2": 1.38, "values_are": "means over the cells", "cells_without_a_result": 0, "barrier_standard_error_eV": 0.19, "barrier_standard_error_is": "from the 0.27 eV by which such a contact's cells usually scatter", "chemical_potentials_against_the_elements_eV": {"Si": -0.36, "C": -0.36, "V": -0.98, "Pt": -0.33}, "cells": [{"contact_face": "(001)", "contact_strains_percent": [1.3, -2.5], "area_angstrom2": 73.8, "formula": "C81Pt54Si90V15", "electron_barrier_eV": 0.99, "hole_barrier_eV": 1.92, "interface_energy_J_per_m2": 0.79, "rough_electron_barrier_at_the_opposite_face_eV": 1.81, "k_mesh": [6, 2, 1], "largest_force_eV_per_angstrom": 0.067, "relaxation_settled": true, "thickest_mixed_layer_angstrom": 0.0, "contact_atoms": 69, "contact_atoms_over_3.6_angstrom_from_the_semiconductors": 48, "structure_from_the_learned_potential": {"lattice_angstrom": [[4.615, 2.664, 0.0], [-9.23, 10.658, 0.0], [-3.846, 1.339, 38.516]], "species": ["Pt", "Pt", "Pt", "Pt", "Pt", "V", "V", "V", "V", "V", "Pt", "Pt", "Pt", "Pt", "Pt", "Pt", "Pt", "Pt", "Pt", "Pt", "Si", "Si", "Si", "Si", "Si", "Si", "Si", "Si", "Si", "C", "C", "C", "C", "C", "C", "C", "C", "C", "Si", "Si", "Si", "Si", "Si", "Si", "Si", "Si", "Si", "C", "C", "C", "C", "C", "C", "C", "C", "C", "Si", "Si", "Si", "Si", "Si", "Si", "Si", "Si", "Si", "C", "C", "C", "C", "C", "C", "C", "C", "C", "Si", "Si", "Si", "Si", "Si", "Si", "Si", "Si", "Si", "C", "C", "C", "C", "C", "C", "C", "C", "C", "Si", "Si", "Si", "Si", "Si", "Si", "Si", "Si", "Si", "C", "C", "C", "C", "C", "C", "C", "C", "C", "Si", "Si", "Si", "Si", "Si", "Si", "Si", "Si", "Si", "C", "C", "C", "C", "C", "C", "C", "C", "C", "Si", "Si", "Si", "Si", "Si", "Si", "Si", "Si", "Si", "C", "C", "C", "C", "C", "C", "C", "C", "C", "Si", "Si", "Si", "Si", "Si", "Si", "Si", "Si", "Si", "C", "C", "C", "C", "C", "C", "C", "C", "C", "Si", "Si", "Si", "Si", "Si", "Si", "Si", "Si", "Si", "C", "C", "C", "C", "C", "C", "C", "C", "C", "Si", "Si", "Si", "Si", "Si", "Si", "Si", "Si", "Si", "Pt", "Pt", "Pt", "Pt", "Pt", "Pt", "Pt", "Pt", "Pt", "Pt", "Pt", "Pt", "Pt", "Pt", "V", "V", "V", "V", "V", "Pt", "Pt", "Pt", "Pt", "Pt", "Pt", "Pt", "Pt", "Pt", "Pt", "V", "V", "V", "V", "V", "Pt", "Pt", "Pt", "Pt", "Pt", "Pt", "Pt", "Pt", "Pt", "Pt", "Pt", "Pt", "Pt", "Pt", "Pt"], "cartesian_positions_angstrom": [[1.124, 2.411, -14.644], [-4.416, 12.006, -14.645], [-2.566, 3.476, -14.644], [-5.327, 8.278, -14.633], [-1.637, 7.211, -14.633], [-0.275, 4.803, -14.66], [-3.935, 5.883, -14.657], [-6.733, 10.658, -14.659], [-3.012, 9.615, -14.655], [3.467, 3.764, -14.631], [2.958, 1.857, -12.746], [1.558, 4.276, -12.746], [-4.789, 10.137, -12.726], [0.245, 6.754, -12.724], [-3.513, 7.644, -12.696], [-1.279, 9.101, -12.695], [-1.998, 5.317, -12.688], [-7.15, 8.905, -12.688], [-0.728, 2.893, -12.648], [0.622, 0.559, -12.648], [-0.014, 1.772, -10.469], [-7.704, 9.746, -10.453], [-1.566, 4.446, -10.449], [-1.533, 9.749, -10.414], [-3.092, 7.123, -10.412], [-6.147, 12.439, -10.402], [1.545, 4.445, -10.401], [0.006, 7.089, -10.399], [-4.627, 9.785, -10.398], [-7.693, 11.54, -9.788], [-0.008, 3.561, -9.786], [-6.15, 8.867, -9.766], [-1.55, 6.231, -9.764], [3.082, 3.557, -9.763], [-4.607, 6.205, -9.753], [-3.086, 8.898, -9.753], [-3.068, 3.548, -9.75], [-4.616, 11.558, -9.75], [-7.694, 11.545, -7.885], [-0.003, 3.553, -7.884], [-6.155, 8.881, -7.873], [3.082, 3.557, -7.876], [-1.54, 6.219, -7.872], [-4.612, 11.552, -7.868], [-3.071, 3.554, -7.868], [-4.612, 6.215, -7.864], [-3.078, 8.886, -7.864], [1.539, 2.666, -7.26], [-6.154, 10.66, -7.253], [0.0, 5.329, -7.252], [-4.616, 7.994, -7.246], [-1.539, 7.995, -7.246], [-9.229, 10.662, -7.246], [-1.535, 2.666, -7.246], [-3.077, 10.661, -7.242], [-3.074, 5.329, -7.242], [-6.153, 10.659, -5.355], [-4.614, 7.995, -5.352], [-3.075, 10.659, -5.351], [-3.075, 5.331, -5.351], [-1.537, 7.994, -5.352], [-1.536, 2.665, -5.353], [0.002, 5.329, -5.355], [0.002, 0.003, -5.353], [1.538, 2.665, -5.359], [1.54, 0.89, -4.72], [-6.152, 8.882, -4.718], [-4.615, 11.548, -4.72], [-4.614, 6.218, -4.718], [-3.075, 8.882, -4.718], [1.54, 6.218, -4.719], [-1.536, 6.218, -4.718], [3.076, 3.552, -4.72], [0.001, 3.553, -4.72], [1.538, 0.888, -2.831], [-6.153, 8.882, -2.831], [-4.615, 11.546, -2.831], [-4.615, 6.217, -2.831], [-3.077, 8.882, -2.831], [1.538, 6.217, -2.831], [-1.538, 6.217, -2.831], [3.077, 3.553, -2.831], [0.0, 3.553, -2.831], [0.0, 1.776, -2.204], [-7.692, 9.77, -2.204], [-6.153, 12.434, -2.204], [-1.538, 9.77, -2.204], [-4.615, 9.77, -2.204], [0.0, 7.105, -2.204], [-3.077, 7.105, -2.204], [1.538, 4.441, -2.204], [-1.538, 4.441, -2.204], [0.0, 1.776, -0.317], [-7.692, 9.77, -0.317], [-6.153, 12.434, -0.317], [-1.538, 9.77, -0.317], [-4.615, 9.77, -0.317], [0.0, 7.105, -0.317], [-3.077, 7.105, -0.317], [1.538, 4.441, -0.317], [-1.538, 4.441, -0.317], [-6.153, 10.658, 0.307], [-4.615, 7.993, 0.307], [-3.077, 10.658, 0.307], [-3.077, 5.329, 0.307], [-1.538, 7.993, 0.307], [-1.538, 2.664, 0.307], [0.0, 5.329, 0.307], [0.0, 0.0, 0.307], [1.538, 2.664, 0.307], [-6.153, 10.658, 2.2], [-4.615, 7.993, 2.2], [-3.077, 10.658, 2.2], [-3.077, 5.329, 2.2], [-1.538, 7.993, 2.2], [-1.538, 2.664, 2.2], [0.0, 5.329, 2.2], [0.0, 0.0, 2.2], [1.538, 2.664, 2.2], [0.0, 1.776, 2.831], [-7.692, 9.77, 2.831], [-6.153, 12.434, 2.831], [-1.538, 9.77, 2.831], [-4.615, 9.77, 2.831], [0.0, 7.105, 2.831], [-3.077, 7.105, 2.831], [1.538, 4.441, 2.831], [-1.538, 4.441, 2.831], [0.002, 1.771, 4.716], [-7.694, 9.766, 4.719], [-6.152, 12.431, 4.718], [-1.539, 9.769, 4.718], [-4.618, 9.766, 4.719], [0.001, 7.104, 4.715], [-3.078, 7.106, 4.716], [1.54, 4.439, 4.715], [-1.535, 4.44, 4.714], [1.542, 0.884, 5.353], [-6.158, 8.88, 5.355], [-4.616, 11.54, 5.355], [-4.616, 6.215, 5.349], [-3.077, 8.882, 5.352], [1.543, 6.217, 5.342], [-1.54, 6.219, 5.345], [3.077, 3.55, 5.348], [0.003, 3.546, 5.344], [-3.071, 3.552, 7.222], [0.003, 3.542, 7.224], [-1.543, 6.22, 7.224], [3.075, 3.548, 7.23], [-4.617, 6.212, 7.23], [-7.686, 11.539, 7.236], [-3.078, 8.883, 7.236], [-4.616, 11.537, 7.24], [-6.16, 8.879, 7.239], [0.001, 5.326, 7.82], [-9.231, 10.653, 7.849], [-4.617, 7.989, 7.849], [-1.537, 2.658, 7.868], [-3.078, 5.328, 7.868], [1.541, 2.655, 7.874], [-1.542, 7.995, 7.874], [-6.152, 10.65, 7.89], [-3.08, 10.655, 7.89], [0.008, 5.33, 9.684], [-9.232, 10.65, 9.723], [-4.619, 7.989, 9.723], [-1.534, 2.661, 9.763], [-3.074, 5.328, 9.764], [1.544, 2.653, 9.77], [-1.542, 7.997, 9.77], [-6.152, 10.646, 9.793], [-3.083, 10.658, 9.793], [0.008, 3.564, 10.353], [-1.521, 6.211, 10.353], [1.536, 6.21, 10.359], [3.082, 3.545, 10.393], [-4.615, 6.22, 10.394], [-7.701, 11.527, 10.401], [-3.094, 8.876, 10.401], [-6.146, 8.863, 10.411], [-4.622, 11.555, 10.412], [-1.208, 6.079, 12.198], [0.051, 3.902, 12.197], [1.241, 6.039, 12.217], [3.322, 3.382, 12.256], [-4.636, 6.511, 12.256], [-7.97, 11.336, 12.262], [-3.396, 8.742, 12.262], [-5.835, 8.67, 12.277], [-4.634, 11.921, 12.278], [-1.75, 4.313, 13.63], [-0.019, 2.097, 13.639], [-2.805, 6.923, 13.64], [2.729, 1.618, 13.802], [-4.614, 10.179, 13.807], [-7.333, 9.561, 13.805], [-1.846, 9.54, 13.805], [0.052, 7.406, 13.807], [1.827, 4.327, 13.816], [-4.58, 12.334, 15.817], [-5.455, 8.512, 15.816], [-2.922, 3.636, 15.884], [-1.735, 7.575, 15.953], [1.082, 2.691, 15.955], [-0.466, 5.049, 16.026], [-4.091, 6.166, 16.084], [3.303, 4.021, 16.088], [-6.852, 10.945, 16.114], [-3.172, 9.898, 16.116], [0.038, 6.949, 17.978], [-0.888, 3.22, 17.864], [-7.347, 9.072, 17.92], [-3.627, 8.039, 17.926], [2.862, 2.152, 17.97], [-2.263, 5.601, 17.861], [1.428, 4.54, 17.979], [-5.04, 10.405, 17.92], [-1.314, 9.384, 17.969], [0.541, 0.82, 17.93], [-5.48, 8.561, 19.94], [-1.796, 7.482, 19.935], [0.974, 2.684, 19.937], [-4.549, 12.277, 19.942], [-2.716, 3.753, 19.932], [-4.077, 6.156, 19.92], [-0.437, 5.073, 19.918], [-6.864, 10.939, 19.932], [-3.186, 9.894, 19.931], [3.296, 4.041, 19.921], [-1.332, 9.346, 21.893], [-2.252, 5.618, 21.899], [0.512, 0.82, 21.895], [-5.016, 10.42, 21.905], [1.437, 4.554, 21.891], [-3.643, 8.015, 21.894], [0.054, 6.95, 21.891], [2.82, 2.156, 21.894], [-7.323, 9.086, 21.904], [-0.871, 3.223, 21.897]]}, "structure_relaxed_in_r2scan": {"lattice_angstrom": [[4.615, 2.664, 0.0], [-9.23, 10.658, 0.0], [-3.838, 1.343, 38.515]], "species": ["Pt", "Pt", "Pt", "Pt", "Pt", "V", "V", "V", "V", "V", "Pt", "Pt", "Pt", "Pt", "Pt", "Pt", "Pt", "Pt", "Pt", "Pt", "Si", "Si", "Si", "Si", "Si", "Si", "Si", "Si", "Si", "C", "C", "C", "C", "C", "C", "C", "C", "C", "Si", "Si", "Si", "Si", "Si", "Si", "Si", "Si", "Si", "C", "C", "C", "C", "C", "C", "C", "C", "C", "Si", "Si", "Si", "Si", "Si", "Si", "Si", "Si", "Si", "C", "C", "C", "C", "C", "C", "C", "C", "C", "Si", "Si", "Si", "Si", "Si", "Si", "Si", "Si", "Si", "C", "C", "C", "C", "C", "C", "C", "C", "C", "Si", "Si", "Si", "Si", "Si", "Si", "Si", "Si", "Si", "C", "C", "C", "C", "C", "C", "C", "C", "C", "Si", "Si", "Si", "Si", "Si", "Si", "Si", "Si", "Si", "C", "C", "C", "C", "C", "C", "C", "C", "C", "Si", "Si", "Si", "Si", "Si", "Si", "Si", "Si", "Si", "C", "C", "C", "C", "C", "C", "C", "C", "C", "Si", "Si", "Si", "Si", "Si", "Si", "Si", "Si", "Si", "C", "C", "C", "C", "C", "C", "C", "C", "C", "Si", "Si", "Si", "Si", "Si", "Si", "Si", "Si", "Si", "C", "C", "C", "C", "C", "C", "C", "C", "C", "Si", "Si", "Si", "Si", "Si", "Si", "Si", "Si", "Si", "Pt", "Pt", "Pt", "Pt", "Pt", "Pt", "Pt", "Pt", "Pt", "Pt", "Pt", "Pt", "Pt", "Pt", "V", "V", "V", "V", "V", "Pt", "Pt", "Pt", "Pt", "Pt", "Pt", "Pt", "Pt", "Pt", "Pt", "V", "V", "V", "V", "V", "Pt", "Pt", "Pt", "Pt", "Pt", "Pt", "Pt", "Pt", "Pt", "Pt", "Pt", "Pt", "Pt", "Pt", "Pt"], "cartesian_positions_angstrom": [[1.118, 2.408, -14.669], [-4.429, 12.003, -14.658], [-2.573, 3.463, -14.657], [-5.347, 8.26, -14.638], [-1.66, 7.205, -14.636], [-0.282, 4.797, -14.654], [-3.956, 5.867, -14.645], [-6.743, 10.658, -14.653], [-3.036, 9.604, -14.642], [3.446, 3.749, -14.61], [2.935, 1.847, -12.75], [1.536, 4.262, -12.748], [-4.802, 10.118, -12.738], [0.222, 6.752, -12.737], [-3.529, 7.62, -12.7], [-1.306, 9.101, -12.696], [-2.008, 5.294, -12.699], [-7.177, 8.912, -12.699], [-0.748, 2.869, -12.661], [0.592, 0.556, -12.66], [-0.01, 1.774, -10.462], [-7.693, 9.747, -10.449], [-1.558, 4.454, -10.446], [-1.525, 9.748, -10.407], [-3.088, 7.129, -10.406], [-6.14, 12.446, -10.399], [1.555, 4.448, -10.398], [0.012, 7.1, -10.403], [-4.614, 9.784, -10.402], [-7.682, 11.543, -9.784], [0.001, 3.566, -9.782], [-6.137, 8.868, -9.766], [-1.542, 6.24, -9.764], [3.088, 3.56, -9.748], [-4.599, 6.207, -9.741], [-3.078, 8.902, -9.741], [-3.062, 3.552, -9.751], [-4.61, 11.56, -9.751], [-7.69, 11.546, -7.884], [-0.0, 3.556, -7.883], [-6.148, 8.879, -7.874], [3.084, 3.557, -7.87], [-1.539, 6.225, -7.874], [-4.609, 11.554, -7.872], [-3.068, 3.555, -7.871], [-4.608, 6.216, -7.862], [-3.075, 8.889, -7.862], [1.54, 2.666, -7.252], [-6.15, 10.659, -7.249], [0.002, 5.332, -7.249], [-4.611, 7.994, -7.236], [-1.536, 7.998, -7.235], [-9.225, 10.663, -7.239], [-1.532, 2.667, -7.239], [-3.074, 10.664, -7.236], [-3.07, 5.329, -7.236], [-6.153, 10.659, -5.355], [-4.614, 7.994, -5.349], [-3.075, 10.661, -5.35], [-3.074, 5.329, -5.35], [-1.538, 7.995, -5.349], [-1.536, 2.666, -5.352], [0.001, 5.33, -5.355], [0.002, 0.002, -5.352], [1.539, 2.665, -5.357], [1.54, 0.89, -4.716], [-6.152, 8.884, -4.714], [-4.614, 11.547, -4.715], [-4.613, 6.217, -4.713], [-3.076, 8.883, -4.713], [1.539, 6.217, -4.715], [-1.536, 6.218, -4.714], [3.078, 3.554, -4.716], [0.002, 3.554, -4.716], [1.538, 0.888, -2.831], [-6.153, 8.882, -2.831], [-4.615, 11.546, -2.831], [-4.615, 6.217, -2.831], [-3.077, 8.882, -2.831], [1.538, 6.217, -2.831], [-1.538, 6.217, -2.831], [3.077, 3.553, -2.831], [0.0, 3.553, -2.831], [0.0, 1.776, -2.204], [-7.692, 9.77, -2.204], [-6.153, 12.434, -2.204], [-1.538, 9.77, -2.204], [-4.615, 9.77, -2.204], [0.0, 7.105, -2.204], [-3.077, 7.105, -2.204], [1.538, 4.441, -2.204], [-1.538, 4.441, -2.204], [0.0, 1.776, -0.317], [-7.692, 9.77, -0.317], [-6.153, 12.434, -0.317], [-1.538, 9.77, -0.317], [-4.615, 9.77, -0.317], [0.0, 7.105, -0.317], [-3.077, 7.105, -0.317], [1.538, 4.441, -0.317], [-1.538, 4.441, -0.317], [-6.153, 10.658, 0.307], [-4.615, 7.993, 0.307], [-3.077, 10.658, 0.307], [-3.077, 5.329, 0.307], [-1.538, 7.993, 0.307], [-1.538, 2.664, 0.307], [0.0, 5.329, 0.307], [0.0, 0.0, 0.307], [1.538, 2.664, 0.307], [-6.153, 10.658, 2.2], [-4.615, 7.993, 2.2], [-3.077, 10.658, 2.2], [-3.077, 5.329, 2.2], [-1.538, 7.993, 2.2], [-1.538, 2.664, 2.2], [0.0, 5.329, 2.2], [0.0, 0.0, 2.2], [1.538, 2.664, 2.2], [0.0, 1.776, 2.831], [-7.692, 9.77, 2.831], [-6.153, 12.434, 2.831], [-1.538, 9.77, 2.831], [-4.615, 9.77, 2.831], [0.0, 7.105, 2.831], [-3.077, 7.105, 2.831], [1.538, 4.441, 2.831], [-1.538, 4.441, 2.831], [0.0, 1.774, 4.717], [-7.693, 9.768, 4.719], [-6.154, 12.432, 4.718], [-1.539, 9.77, 4.718], [-4.616, 9.768, 4.719], [0.001, 7.105, 4.715], [-3.078, 7.106, 4.716], [1.539, 4.441, 4.715], [-1.536, 4.442, 4.715], [1.54, 0.886, 5.351], [-6.157, 8.882, 5.353], [-4.616, 11.542, 5.354], [-4.616, 6.215, 5.348], [-3.076, 8.883, 5.351], [1.544, 6.219, 5.343], [-1.54, 6.22, 5.344], [3.075, 3.551, 5.348], [0.002, 3.548, 5.344], [-3.068, 3.556, 7.225], [0.004, 3.545, 7.228], [-1.542, 6.222, 7.228], [3.076, 3.552, 7.233], [-4.614, 6.214, 7.233], [-7.684, 11.544, 7.238], [-3.073, 8.886, 7.237], [-4.614, 11.54, 7.242], [-6.157, 8.883, 7.241], [0.004, 5.329, 7.818], [-9.228, 10.657, 7.847], [-4.613, 7.993, 7.847], [-1.535, 2.662, 7.868], [-3.075, 5.33, 7.868], [1.543, 2.659, 7.874], [-1.539, 7.998, 7.874], [-6.151, 10.655, 7.887], [-3.076, 10.659, 7.887], [0.015, 5.335, 9.683], [-9.229, 10.652, 9.721], [-4.618, 7.994, 9.721], [-1.529, 2.668, 9.77], [-3.067, 5.332, 9.77], [1.546, 2.657, 9.776], [-1.539, 8.001, 9.776], [-6.15, 10.65, 9.794], [-3.08, 10.662, 9.794], [0.013, 3.572, 10.355], [-1.513, 6.217, 10.354], [1.542, 6.217, 10.362], [3.087, 3.548, 10.391], [-4.612, 6.225, 10.39], [-7.697, 11.529, 10.404], [-3.093, 8.883, 10.403], [-6.144, 8.87, 10.409], [-4.619, 11.557, 10.409], [-1.195, 6.065, 12.198], [0.041, 3.924, 12.199], [1.231, 6.037, 12.217], [3.337, 3.397, 12.252], [-4.618, 6.516, 12.25], [-7.968, 11.332, 12.265], [-3.4, 8.746, 12.264], [-5.831, 8.668, 12.275], [-4.636, 11.929, 12.274], [-1.757, 4.314, 13.631], [0.0, 2.114, 13.616], [-2.785, 6.935, 13.615], [2.745, 1.623, 13.792], [-4.608, 10.175, 13.832], [-7.336, 9.568, 13.832], [-1.834, 9.554, 13.791], [0.059, 7.429, 13.82], [1.851, 4.326, 13.821], [-4.591, 12.315, 15.828], [-5.47, 8.512, 15.825], [-2.9, 3.65, 15.874], [-1.771, 7.56, 15.946], [1.054, 2.67, 15.946], [-0.462, 5.053, 16.012], [-4.106, 6.171, 16.093], [3.301, 4.001, 16.09], [-6.889, 10.945, 16.112], [-3.191, 9.864, 16.112], [0.029, 6.951, 17.943], [-0.893, 3.216, 17.862], [-7.358, 9.069, 17.896], [-3.633, 8.036, 17.921], [2.857, 2.144, 17.942], [-2.271, 5.599, 17.864], [1.428, 4.533, 17.942], [-5.049, 10.398, 17.896], [-1.323, 9.384, 17.938], [0.534, 0.818, 17.92], [-5.489, 8.559, 19.939], [-1.804, 7.473, 19.934], [0.963, 2.68, 19.934], [-4.554, 12.268, 19.939], [-2.717, 3.752, 19.922], [-4.092, 6.15, 19.912], [-0.429, 5.072, 19.898], [-6.868, 10.928, 19.923], [-3.194, 9.894, 19.923], [3.286, 4.03, 19.913], [-1.346, 9.345, 21.875], [-2.255, 5.616, 21.874], [0.501, 0.814, 21.884], [-5.019, 10.41, 21.892], [1.433, 4.55, 21.872], [-3.652, 8.008, 21.887], [0.05, 6.947, 21.872], [2.812, 2.144, 21.876], [-7.332, 9.088, 21.894], [-0.874, 3.222, 21.876]]}}, {"contact_face": "(112)", "contact_strains_percent": [-2.5, -3.3], "area_angstrom2": 49.2, "formula": "C48Pt35Si54V10", "electron_barrier_eV": 0.83, "hole_barrier_eV": 2.07, "interface_energy_J_per_m2": 0.69, "rough_electron_barrier_at_the_opposite_face_eV": 1.6, "k_mesh": [6, 4, 1], "largest_force_eV_per_angstrom": 0.085, "relaxation_settled": true, "thickest_mixed_layer_angstrom": 0.0, "contact_atoms": 45, "contact_atoms_over_3.6_angstrom_from_the_semiconductors": 31, "structure_from_the_learned_potential": {"lattice_angstrom": [[4.615, 2.664, 0.0], [-4.615, 7.993, 0.0], [-1.457, 2.174, 35.612]], "species": ["V", "V", "Pt", "Pt", "Pt", "Pt", "Pt", "Pt", "V", "V", "Pt", "Pt", "Pt", "Pt", "Pt", "Pt", "Si", "Si", "Si", "Si", "Si", "Si", "C", "C", "C", "C", "C", "C", "Si", "Si", "Si", "Si", "Si", "Si", "C", "C", "C", "C", "C", "C", "Si", "Si", "Si", "Si", "Si", "Si", "C", "C", "C", "C", "C", "C", "Si", "Si", "Si", "Si", "Si", "Si", "C", "C", "C", "C", "C", "C", "Si", "Si", "Si", "Si", "Si", "Si", "C", "C", "C", "C", "C", "C", "Si", "Si", "Si", "Si", "Si", "Si", "C", "C", "C", "C", "C", "C", "Si", "Si", "Si", "Si", "Si", "Si", "C", "C", "C", "C", "C", "C", "Si", "Si", "Si", "Si", "Si", "Si", "C", "C", "C", "C", "C", "C", "Si", "Si", "Si", "Si", "Si", "Si", "Pt", "Pt", "Pt", "Pt", "Pt", "Pt", "Pt", "Pt", "Pt", "Pt", "Pt", "V", "V", "V", "V", "Pt", "Pt", "Pt", "Pt", "Pt", "Pt", "V", "V", "Pt", "Pt", "Pt", "Pt", "Pt", "Pt"], "cartesian_positions_angstrom": [[2.694, 5.045, -15.242], [0.383, 9.037, -15.242], [2.714, 2.404, -15.229], [0.346, 3.711, -15.196], [-1.96, 5.049, -15.21], [0.387, 1.014, -15.184], [0.403, 6.361, -15.178], [-1.895, 7.74, -15.173], [1.2, 2.472, -13.173], [-1.237, 6.387, -13.099], [-3.367, 7.6, -12.771], [-1.262, 3.958, -12.741], [1.222, 4.894, -12.735], [-1.321, 9.295, -12.698], [0.826, 7.585, -12.642], [3.797, 3.976, -12.561], [-3.11, 7.134, -10.462], [-1.517, 4.4, -10.452], [0.079, 7.162, -10.424], [1.518, 4.458, -10.416], [-1.538, 9.738, -10.4], [-0.043, 1.756, -10.366], [-1.518, 6.234, -9.903], [1.52, 0.892, -9.747], [3.035, 3.53, -9.742], [0.004, 3.538, -9.744], [1.561, 6.224, -9.733], [0.014, 8.903, -9.72], [-1.53, 6.224, -7.936], [1.548, 6.22, -7.863], [-3.084, 8.882, -7.863], [0.0, 3.548, -7.862], [0.006, 8.891, -7.857], [3.064, 3.547, -7.853], [-0.004, 5.335, -7.266], [-1.538, 7.989, -7.263], [-3.061, 5.339, -7.261], [3.077, 5.325, -7.237], [4.61, 2.669, -7.233], [1.532, 2.661, -7.23], [-3.066, 5.334, -5.36], [-1.537, 7.989, -5.36], [-1.538, 2.664, -5.347], [-0.003, 5.334, -5.361], [-0.001, 0.001, -5.345], [1.537, 2.663, -5.343], [0.002, 8.878, -4.724], [1.541, 0.885, -4.718], [1.537, 6.22, -4.724], [-1.536, 6.219, -4.718], [3.075, 3.553, -4.714], [-0.001, 3.557, -4.719], [0.0, 8.882, -2.831], [1.538, 0.888, -2.831], [1.538, 6.217, -2.831], [-1.538, 6.217, -2.831], [3.077, 3.553, -2.831], [0.0, 3.553, -2.831], [-1.538, 9.77, -2.204], [0.0, 1.776, -2.204], [0.0, 7.105, -2.204], [-3.077, 7.105, -2.204], [1.538, 4.441, -2.204], [-1.538, 4.441, -2.204], [-1.538, 9.77, -0.317], [0.0, 1.776, -0.317], [0.0, 7.105, -0.317], [-3.077, 7.105, -0.317], [1.538, 4.441, -0.317], [-1.538, 4.441, -0.317], [-3.077, 5.329, 0.307], [-1.538, 7.993, 0.307], [-1.538, 2.664, 0.307], [0.0, 5.329, 0.307], [0.0, 0.0, 0.307], [1.538, 2.664, 0.307], [-3.077, 5.329, 2.2], [-1.538, 7.993, 2.2], [-1.538, 2.664, 2.2], [0.0, 5.329, 2.2], [0.0, 0.0, 2.2], [1.538, 2.664, 2.2], [-1.538, 9.77, 2.831], [0.0, 1.776, 2.831], [0.0, 7.105, 2.831], [-3.077, 7.105, 2.831], [1.538, 4.441, 2.831], [-1.538, 4.441, 2.831], [-1.543, 9.768, 4.715], [0.003, 1.769, 4.712], [-0.002, 7.099, 4.716], [-3.076, 7.103, 4.717], [1.546, 4.444, 4.71], [-1.542, 4.443, 4.712], [-0.004, 8.877, 5.335], [1.538, 0.883, 5.368], [1.538, 6.218, 5.36], [-1.541, 6.216, 5.367], [3.08, 3.548, 5.359], [0.006, 3.553, 5.312], [0.009, 3.555, 7.169], [-0.008, 8.876, 7.205], [3.082, 3.547, 7.25], [1.54, 6.219, 7.251], [-3.08, 8.873, 7.262], [-1.544, 6.214, 7.261], [-1.515, 2.673, 7.822], [1.53, 2.666, 7.852], [0.001, 5.316, 7.854], [1.523, 7.999, 7.875], [-0.001, 10.64, 7.882], [-1.538, 7.99, 7.894], [-1.204, 2.842, 9.659], [1.246, 2.818, 9.706], [-0.014, 4.995, 9.708], [1.221, 8.162, 9.736], [-0.01, 10.303, 9.748], [-1.257, 8.155, 9.759], [1.867, 4.627, 11.069], [-1.858, 4.596, 11.187], [2.744, 1.939, 11.221], [-0.012, 1.424, 11.235], [-0.043, 6.738, 11.224], [-2.8, 7.26, 11.261], [-1.014, 3.106, 13.38], [-1.267, 8.281, 13.38], [1.315, 7.363, 13.518], [1.214, 4.542, 13.614], [3.742, 2.993, 13.598], [-1.068, 5.773, 13.628], [1.293, 1.898, 13.617], [-0.28, 9.842, 15.792], [2.007, 5.898, 15.734], [-0.329, 4.513, 15.809], [-2.656, 8.512, 15.669], [-0.322, 1.864, 15.813], [-2.633, 5.896, 15.823], [2.019, 3.194, 15.85], [-0.306, 7.224, 15.77], [-1.838, 7.204, 18.085], [0.476, 3.203, 18.099], [2.792, 4.534, 18.119], [0.471, 8.521, 18.129], [2.782, 1.858, 18.091], [0.466, 5.869, 18.073], [0.497, 0.539, 18.076], [-1.824, 4.54, 18.114]]}, "structure_relaxed_in_r2scan": {"lattice_angstrom": [[4.615, 2.664, 0.0], [-4.615, 7.993, 0.0], [-1.436, 2.119, 35.594]], "species": ["V", "V", "Pt", "Pt", "Pt", "Pt", "Pt", "Pt", "V", "V", "Pt", "Pt", "Pt", "Pt", "Pt", "Pt", "Si", "Si", "Si", "Si", "Si", "Si", "C", "C", "C", "C", "C", "C", "Si", "Si", "Si", "Si", "Si", "Si", "C", "C", "C", "C", "C", "C", "Si", "Si", "Si", "Si", "Si", "Si", "C", "C", "C", "C", "C", "C", "Si", "Si", "Si", "Si", "Si", "Si", "C", "C", "C", "C", "C", "C", "Si", "Si", "Si", "Si", "Si", "Si", "C", "C", "C", "C", "C", "C", "Si", "Si", "Si", "Si", "Si", "Si", "C", "C", "C", "C", "C", "C", "Si", "Si", "Si", "Si", "Si", "Si", "C", "C", "C", "C", "C", "C", "Si", "Si", "Si", "Si", "Si", "Si", "C", "C", "C", "C", "C", "C", "Si", "Si", "Si", "Si", "Si", "Si", "Pt", "Pt", "Pt", "Pt", "Pt", "Pt", "Pt", "Pt", "Pt", "Pt", "Pt", "V", "V", "V", "V", "Pt", "Pt", "Pt", "Pt", "Pt", "Pt", "V", "V", "Pt", "Pt", "Pt", "Pt", "Pt", "Pt"], "cartesian_positions_angstrom": [[2.678, 5.074, -15.273], [0.367, 9.071, -15.319], [2.693, 2.45, -15.241], [0.311, 3.736, -15.194], [-1.986, 5.096, -15.208], [0.386, 1.048, -15.19], [0.379, 6.379, -15.152], [-1.891, 7.788, -15.178], [1.252, 2.448, -13.183], [-1.245, 6.348, -13.112], [-3.344, 7.575, -12.794], [-1.292, 3.946, -12.754], [1.226, 4.846, -12.75], [-1.301, 9.3, -12.694], [0.802, 7.565, -12.625], [3.83, 3.986, -12.569], [-3.106, 7.131, -10.456], [-1.518, 4.394, -10.446], [0.083, 7.156, -10.41], [1.52, 4.456, -10.406], [-1.534, 9.729, -10.389], [-0.051, 1.746, -10.36], [-1.516, 6.228, -9.888], [1.52, 0.891, -9.746], [3.033, 3.522, -9.735], [0.007, 3.529, -9.746], [1.563, 6.215, -9.724], [0.016, 8.899, -9.714], [-1.527, 6.222, -7.929], [1.55, 6.216, -7.862], [-3.083, 8.882, -7.864], [0.004, 3.543, -7.865], [0.009, 8.889, -7.856], [3.061, 3.541, -7.852], [-0.002, 5.331, -7.258], [-1.536, 7.988, -7.256], [-3.058, 5.336, -7.252], [3.081, 5.322, -7.231], [4.611, 2.668, -7.228], [1.532, 2.658, -7.22], [-3.066, 5.333, -5.358], [-1.537, 7.988, -5.358], [-1.536, 2.662, -5.348], [-0.002, 5.331, -5.359], [0.0, 0.001, -5.346], [1.538, 2.662, -5.342], [0.002, 8.879, -4.719], [1.541, 0.886, -4.712], [1.539, 6.218, -4.72], [-1.534, 6.218, -4.714], [3.077, 3.552, -4.708], [0.001, 3.554, -4.713], [0.0, 8.882, -2.831], [1.538, 0.888, -2.831], [1.538, 6.217, -2.831], [-1.538, 6.217, -2.831], [3.077, 3.553, -2.831], [0.0, 3.553, -2.831], [-1.538, 9.77, -2.204], [0.0, 1.776, -2.204], [0.0, 7.105, -2.204], [-3.077, 7.105, -2.204], [1.538, 4.441, -2.204], [-1.538, 4.441, -2.204], [-1.538, 9.77, -0.317], [0.0, 1.776, -0.317], [0.0, 7.105, -0.317], [-3.077, 7.105, -0.317], [1.538, 4.441, -0.317], [-1.538, 4.441, -0.317], [-3.077, 5.329, 0.307], [-1.538, 7.993, 0.307], [-1.538, 2.664, 0.307], [0.0, 5.329, 0.307], [0.0, 0.0, 0.307], [1.538, 2.664, 0.307], [-3.077, 5.329, 2.2], [-1.538, 7.993, 2.2], [-1.538, 2.664, 2.2], [0.0, 5.329, 2.2], [0.0, 0.0, 2.2], [1.538, 2.664, 2.2], [-1.538, 9.77, 2.831], [0.0, 1.776, 2.831], [0.0, 7.105, 2.831], [-3.077, 7.105, 2.831], [1.538, 4.441, 2.831], [-1.538, 4.441, 2.831], [-1.544, 9.771, 4.718], [0.003, 1.771, 4.717], [-0.002, 7.103, 4.718], [-3.075, 7.107, 4.72], [1.546, 4.446, 4.715], [-1.543, 4.448, 4.717], [-0.004, 8.882, 5.329], [1.54, 0.886, 5.365], [1.537, 6.222, 5.358], [-1.54, 6.222, 5.364], [3.08, 3.551, 5.358], [0.004, 3.557, 5.312], [0.011, 3.56, 7.173], [-0.002, 8.885, 7.199], [3.084, 3.554, 7.256], [1.541, 6.224, 7.257], [-3.075, 8.883, 7.265], [-1.538, 6.222, 7.264], [-1.514, 2.681, 7.827], [1.534, 2.674, 7.85], [0.002, 5.321, 7.856], [1.528, 8.008, 7.866], [0.004, 10.647, 7.876], [-1.531, 8.001, 7.887], [-1.188, 2.854, 9.664], [1.242, 2.834, 9.706], [-0.007, 4.998, 9.714], [1.227, 8.182, 9.725], [0.001, 10.312, 9.742], [-1.24, 8.176, 9.751], [1.882, 4.643, 11.073], [-1.863, 4.627, 11.203], [2.752, 1.962, 11.233], [0.012, 1.419, 11.253], [-0.029, 6.75, 11.238], [-2.764, 7.289, 11.24], [-1.034, 3.108, 13.332], [-1.211, 8.322, 13.375], [1.318, 7.321, 13.537], [1.183, 4.531, 13.604], [3.728, 3.007, 13.61], [-1.114, 5.786, 13.638], [1.273, 1.916, 13.609], [-0.318, 9.814, 15.765], [1.975, 5.882, 15.711], [-0.366, 4.48, 15.789], [-2.691, 8.474, 15.584], [-0.343, 1.846, 15.792], [-2.661, 5.877, 15.839], [1.983, 3.171, 15.845], [-0.336, 7.203, 15.768], [-1.84, 7.172, 18.087], [0.472, 3.17, 18.096], [2.801, 4.508, 18.094], [0.458, 8.481, 18.142], [2.783, 1.832, 18.054], [0.47, 5.832, 18.033], [0.504, 0.5, 18.033], [-1.831, 4.517, 18.107]]}}], "notes_on_the_results": {"notes": ["the search could add or remove atoms at the chemical potentials given, as if from a reservoir, and the interface energy includes what that gained; had the two crystals been their only source, with pure elements left over, the same cells would give 1.38 J/m², or less if those elements reacted in turn"]}, "run_times": ["structure search with the learned potential PET-MAD, 3 runs (135 to 240 atoms): 587 to 1,337 s each on 16 vCPUs (AMD EPYC).", "r²SCAN relaxation in our DFT code, 2 runs (147 to 240 atoms): 179 to 665 s each on 16 vCPUs (Intel Xeon).", "r²SCAN single point in our DFT code (240 atoms): 3,809 s on 16 vCPUs (Intel Xeon).", "r²SCAN single point in our DFT code (147 atoms): 458 s on 16 vCPUs (Intel Xeon)."]}